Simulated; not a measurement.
{"formula": "SrV3O8", "space_group": "C2/m", "property": "orbital make-up of the electronic states", "method": {"name": "r²SCAN+U (U = 1 eV on V), with Löwdin's projections of the states", "program": "our DFT code", "known_error": "In our tests on eleven compounds of Cr to Ni, VASP's U, which acts on other orbitals than our DFT code's, gave the d states 1 to 9 points more of the valence edge, in one made the lowest empty state another band's, and moved the d states' centre up by up to 0.4 eV and the anion's p down by up to 0.6 in the five where those were compared, while another choice of orbitals often changes a share by 10 to 60% of itself."}, "notes": ["Our DFT code projects the states on free atoms' orbitals, made orthogonal by Löwdin's method, and our own script averages over energy, so counts and shares are approximate.", "A shell's centre is the mean energy of the middle 80% of its filled states, over all its element's atoms, and its marks are the means around their 10% and 90% points. Its count includes its share of the bonds, so a formally empty shell has one too.", "What a shell has below the lowest energy that is counted, as in the 2s bands of N, O and F, is left out, so its count can be short.", "Energies are from the valence-band top, and states are counted down to −12 eV. A shell may have gaps between its marks, so its centre is a mean and needn't be a level. Weight in a distant band can pull a mark far out, and the centre too.", "The U lowers the filled states of the shell that it acts on and raises the empty ones, so these figures depend on its size.", "The shares of the highest filled and the lowest empty state are means over any states that are degenerate with them. Those within 0.3 eV can differ, since a flatter band nearby can outweigh that state.", "The rest of the states lies in shells that aren't named, such as most elements' outer s, or in no orbital, as between the atoms. Most metals' empty p shells aren't projected on, so their neighbours' counts and shares take in part of that weight.", "The empty d shell of Sr is projected on for the shares, and not for the counts.", "The d shell of Sr is wide enough to take in part of the neighbours' states, so its weight in the filled states can be too high.", "The remaining notes are on the crystal's structure and ground state.", "r²SCAN+U can choose the wrong magnetic order, or give one to a crystal that really has none.", "A U can give moments to a compound with one d electron that really has none, as it does the metal SrVO₃, and VO₂, whose ions really pair."], "caution": "The crystal's structure or ground state is in some doubt; see the notes after the results.", "structure": {"cell": {"a": 8.429, "b": 5.587, "c": 7.197, "beta": 93.03}, "sites": [["Sr", "2a", 0, 0, 0], ["V", "2c", 0, 0, 0.5], ["V", "4i", 0.3689, 0, 0.7169], ["O", "4i", 0.2158, 0, 0.5473], ["O", "4i", 0.3, 0, 0.927], ["O", "8j", -0.0198, 0.2412, 0.697]], "relaxed_in": "r²SCAN+U (U = 1 eV on V)", "starting_structure": "a calculated one from the Open Quantum Materials Database"}, "values": {"filled_shells": {"V 3d": {"electrons_per_atom": 2.9, "centre_eV": -4.09, "lower_mark_eV": -5.4, "upper_mark_eV": -1.5}, "O 2p": {"electrons_per_atom": 4.8, "centre_eV": -3.25, "lower_mark_eV": -5.1, "upper_mark_eV": -1.6}}, "shares_within_0.3_eV_of_the_valence_band_top_percent": {"V 3d": 68, "O 2p": 30, "Sr 4d": 1, "the rest": 2}, "shares_within_0.3_eV_of_the_conduction_band_bottom_percent": {"V 3d": 87, "O 2p": 11, "the rest": 2}, "shares_of_the_highest_filled_state_percent": {"V 3d": 64, "O 2p": 34, "the rest": 2}, "shares_of_the_lowest_empty_state_percent": {"V 3d": 91, "O 2p": 7, "the rest": 1}, "other_spins_edge_below_the_valence_band_top_eV": 1.09, "other_spins_edge_above_the_conduction_band_bottom_eV": 0.51, "top_and_bottom_have_opposite_spins": false}, "ground_state": {"method": "r²SCAN+U", "program": "our DFT code", "energy_above_hull_meV_per_atom": 10, "magnetic_order": "ferromagnetic", "kind_of_order_is_decided_in_this_method": false}, "notes_on_the_results": {"notes": ["The remaining notes are on the crystal's structure and ground state.", "The magnetic order is undecided, since the lowest states are too close to rank with confidence.", "The gap depends on the order: in r²SCAN+U and on the same k-points, another state, with opposed spins and no net moment, has a gap that is 0.17 eV wider.", "The electrons with a U may settle in several states, and this is the lowest that a search found in this cell."]}, "run_times": {"this_property": ["Our DFT code, r²SCAN+U single point with density of states, 2 runs (12 atoms, 196 k-points, 1,152-point k-mesh for the density of states, spin-polarised): 27 to 47 s each on 16 vCPUs (AMD EPYC).", "Of these, the runs added for the analysis of the shells (methods run: r²SCAN+U) used 13 vCPU-minutes.", "Of these, the runs added for the analysis of the band edges (methods run: r²SCAN+U) used 7.2 vCPU-minutes.", "A calculation may also rest on runs that weren't added for it."]}}